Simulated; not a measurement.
{"formula": "LiSrMgSn2", "space_group": "I-4m2", "property": "relaxed structure and formation energy", "method": {"name": "r²SCAN", "program": "dft", "known_error": "On alloys and other crystals with few anions or none in our tests, it missed measured formation enthalpies by 0.05 eV per atom and volumes by 1.5% on average. Its competing phases and elements may have used any of our builds. Put on one zero, their energies agreed within 0.13 meV per atom in nine of ten, but about one magnetic run in fifty ended in another state."}, "notes": ["A learned potential took the relaxation's first steps, and DFT finished it. No distortion of lower symmetry was looked for, except any that an order of spins or orbitals brings, so the crystal may be unstable against one.", "The values with spin–orbit coupling rest on a further run, with no atom moved. All the others leave it out.", "The hull is built from a list of measured and predicted phases of these elements, in the same method. Most of those were relaxed by a learned potential and then loosely by DFT, which in a few left the potential's cell as it was.", "The states at the Fermi level are averaged over about 0.1 eV.", "Our list of phases has no other structure of this formula, so none was compared.", "r²SCAN puts grey tin, the reference for Sn, about 0.1 eV per atom too far below white tin, the metal (against the real difference in Mehl et al., arXiv:2010.07168). So a metal's formation energy can be about 0.1 eV too high for each Sn atom, as our fit to measured intermetallics also finds, with a wide scatter. That changes its energy above the hull only where elemental Sn is a competing phase."], "structure": {"cell": {"a": 4.669, "c": 12.394}, "sites": [["Li", "2a", 0, 0, 0], ["Sr", "2c", 0, 0.5, 0.25], ["Mg", "2b", 0, 0, 0.5], ["Sn", "4f", 0, 0.5, 0.6363]], "relaxed_in": "r²SCAN", "before_relaxation": {"source": "a calculated one from the Alexandria database", "space_group": "I-4m2", "cell": {"a": 4.683, "c": 12.437}, "sites": [["Li", "2a", 0, 0, 0], ["Sr", "2c", 0, 0.5, 0.25], ["Mg", "2b", 0, 0, 0.5], ["Sn", "4f", 0, 0.5, 0.6354]]}}, "values": {"formation_energy_eV_per_atom": -0.558, "energy_above_hull_meV_per_atom": 0, "cohesive_energy_eV_per_atom": 2.88, "band_gap_eV": 0.0, "states_at_fermi_level_per_eV_per_atom": 0.24, "unenhanced_sommerfeld_coefficient_mJ_per_K2_per_mol_of_atoms": 0.56, "density_g_per_cm3": 4.38, "volume_Å3_per_atom": 27.01, "magnetic_order": "none", "formation_energy_with_spin_orbit_eV_per_atom": -0.561, "band_gap_with_spin_orbit_eV": 0.0, "states_at_fermi_level_with_spin_orbit_per_eV_per_atom": 0.24, "dimensions_of_bonding": 3, "is_polar": false, "nearest_neighbours_Å": {"Sn–Sn": 2.82, "Li–Sn": 2.88, "Mg–Sn": 2.88, "Sr–Sn": 3.59}, "neighbours": {"Li": "4 Sn at 2.88 Å, 4 Mg at 3.30 Å and 4 Sr at 3.88 Å", "Sr": "8 Sn at 3.59 Å, 4 Li at 3.88 Å and 4 Mg at 3.88 Å", "Mg": "4 Sn at 2.88 Å, 4 Li at 3.30 Å and 4 Sr at 3.88 Å", "Sn": "1 Sn at 2.82 Å, 2 Li at 2.88 Å, 2 Mg at 2.88 Å and 4 Sr at 3.59 Å"}, "lowest_mixture_of_other_formulas": [{"formula": "LiSr2MgSn3", "space_group": "Cmc2_1", "share_of_atoms": 0.329, "formation_energy_eV_per_atom": -0.64, "structure_is_by_analogy": true}, {"formula": "SrMg2Sn2", "space_group": "I4/mmm", "share_of_atoms": 0.294, "formation_energy_eV_per_atom": -0.506, "structure_is_from": "OQMD"}, {"formula": "Li9Mg3Sn4", "space_group": "P-42m", "share_of_atoms": 0.188, "formation_energy_eV_per_atom": -0.419, "structure_is_from": "our own calculations"}, {"formula": "LiSrSn2", "space_group": "Pnma", "share_of_atoms": 0.188, "formation_energy_eV_per_atom": -0.601, "structure_is_by_analogy": true}], "energy_above_that_mixture_meV_per_atom": -6}, "notes_on_the_results": {"notes": ["The formation energy is relative to bcc Li, fcc Sr (ferromagnetic in r²SCAN, unlike the real metal; the moments lower that metal by about 8 meV per Sr atom), hcp Mg and grey Sn.", "The relaxed crystal is itself among the listed phases, one from Alexandria.", "No moments survive from a start with parallel spins."]}, "run_times": {"relaxation_and_ground_state": ["The learned potential PET-MAD, first guess at the structure, which DFT may not use (5 atoms): 14 s on 4 vCPUs (AMD EPYC).", "r²SCAN single point, 4 runs (5 atoms): from 8 s (243 k-points, light settings) to 15 s (800 k-points) on 4 vCPUs (Intel Xeon), summing to 46 s.", "r²SCAN relaxation (5 atoms, 256 k-points, 5 steps): 19 s on 4 vCPUs (Intel Xeon).", "r²SCAN single point with band energies (5 atoms, 400 k-points, bands at 153 k-points): 26 s on 4 vCPUs (Intel Xeon).", "r²SCAN single point with density of states (5 atoms, 147 k-points, 1,176-point k-mesh for the density of states): 21 s on 4 vCPUs (Intel Xeon).", "r²SCAN+SOC single point with density of states (5 atoms, 147 k-points, 1,176-point k-mesh for the density of states): 17 s on 16 vCPUs (Intel Xeon).", "Together these used 13 vCPU-minutes."]}}